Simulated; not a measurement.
{"formula": "CuGaTe2", "space_group": "I-42d", "property": "the elastic constants, and the bulk, shear and Young's moduli", "method": {"name": "small strains, starting from the crystal as relaxed in BEEF-vdW", "program": "VASP 6.6.1", "run_in": "BEEF-vdW", "as_run": ["VASP strained the relaxed crystal, in BEEF-vdW."], "in_general": "The cell is strained slightly along each independent direction, its atoms are relaxed, and the elastic constants are read from the stresses, in the ground state's own method and magnetic order. The moduli are Hill's means for a dense polycrystal at 0 K. They say how a perfect crystal gives at first, and nothing of when it yields or breaks. Our DFT code, VASP or ABINIT gives the forces and stresses, and our own scripts fit the constants to them. Outside our DFT code they also relax the atoms, and they correct VASP's stress for its cutoff."}, "notes": ["VASP strained the relaxed crystal, in BEEF-vdW."], "values": {"bulk_modulus_in_GPa": 42, "shear_modulus_in_GPa": 22, "Young's_modulus_in_GPa": 57}, "structure": {"cell": {"a": 6.158, "c": 12.284}, "sites": [["Cu", "4a", 0, 0, 0], ["Ga", "4b", 0, 0, 0.5], ["Te", "8d", 0.2386, 0.25, 0.125]], "relaxed_in": "BEEF-vdW", "starting_structure": "a calculated one from the Materials Project"}, "notes_on_the_results": {"notes": ["Elastic constants in GPa (atoms relaxed under strains of about 2%, x along a and y in the plane of a and b): C₁₁ = 61.7, C₁₂ = 32.9, C₁₃ = 32.8, C₃₃ = 61.4, C₄₄ = 30.1, C₆₆ = 30.4.", "A polycrystal, by Hill's mean: bulk modulus 42.4 GPa, shear modulus 22.4 GPa, Young's modulus 57.1 GPa, Poisson's ratio 0.28."]}, "run_times": {"this_calculation": ["The learned potential PET-OMat, finite-difference Hessian to precondition DFT's relaxation, 4 runs (8 atoms): 9 to 10 s each on 4 vCPUs (Intel Xeon), summing to 39 s.", "VASP, BEEF-vdW relaxation in a fixed cell for the elastic constants, 4 runs (8 atoms, 11×11×11 k-mesh): from 6.9 min (2 steps) to 22 min (3 steps) on 16 vCPUs, summing to 56 min.", "Together these used 15 vCPU-hours."]}}